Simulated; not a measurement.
{"formula": "Ca3(BO3)2", "space_group": "R-3c", "property": "Seebeck coefficient against doping and temperature", "of": {"carriers": "holes"}, "method": {"name": "Boltzmann equation at a constant relaxation time, on HSE06's bands with spin–orbit coupling, as our own script fitted them to its levels and r²SCAN's", "program": "The DFT code and BoltzTraP2 26.3.1"}, "notes": ["BoltzTraP2 interpolated the bands from 119 k-points that symmetry leaves distinct, and misses further points near the edges by about 1 meV.", "Each mass is that of one parabolic band with as many holes and the same conductivity or Seebeck coefficient.", "The values without an axis are for grains of all orientations side by side.", "While one sign of carrier conducts, the coefficient depends on how the relaxation time changes with energy, and not on its length. The second set of values has scattering in proportion to the density of states, which in doped crystals missed measurements by more, nearly always falling short, and sometimes had the wrong sign.", "Doping only moves the Fermi level in the static crystal's bands, which is crude at 10²¹ per cm³. Phonon drag and polarons are left out, and whether the crystal can be so doped or so heated isn't calculated.", "The remaining notes are on the crystal's structure and ground state.", "The gap in r²SCAN is typically 20 to 30% too narrow, by our tests."], "caution": "Some of these results are doubtful; see the notes after them.", "values": {"net_doping_per_cm3": [1e+18, 1e+19, 1e+20, 1e+21], "seebeck_coefficient_microvolt_per_K": {"300 K": [659, 461, 265, 93], "600 K": [736, 538, 341, 152], "900 K": [780, 581, 383, 189]}, "seebeck_coefficient_with_scattering_by_density_of_states_microvolt_per_K": {"300 K": [620, 422, 228, 62], "600 K": [694, 496, 299, 110], "900 K": [735, 537, 339, 144]}, "seebeck_coefficient_by_axis_microvolt_per_K": {"a": {"300 K": [658, 460, 264, 92], "600 K": [734, 535, 338, 148], "900 K": [773, 574, 376, 181]}, "c": {"300 K": [676, 478, 284, 128], "600 K": [797, 599, 403, 221], "900 K": [872, 674, 476, 286]}}, "conductivity_over_relaxation_time_1e18_per_ohm_m_s": {"300 K": [0.016, 0.16, 1.6, 14], "600 K": [0.014, 0.14, 1.4, 12], "900 K": [0.011, 0.11, 1.1, 10]}, "conductivity_over_relaxation_time_by_axis_1e18_per_ohm_m_s": {"a": {"300 K": [0.023, 0.23, 2.3, 20], "600 K": [0.02, 0.2, 1.9, 18], "900 K": [0.016, 0.15, 1.5, 14]}, "c": {"300 K": [0.0017, 0.017, 0.17, 1.8], "600 K": [0.0019, 0.019, 0.19, 2.1], "900 K": [0.0022, 0.022, 0.23, 2.4]}}, "fermi_level_below_the_valence_band_top_eV": {"300 K": [-0.14, -0.08, -0.01, 0.08], "600 K": [-0.33, -0.21, -0.09, 0.06], "900 K": [-0.55, -0.37, -0.19, 0.01]}, "conductivity_mass_in_electron_masses": {"300 K": [1.7, 1.8, 1.8, 2.0], "600 K": [2.0, 2.0, 2.1, 2.3], "900 K": [2.5, 2.5, 2.6, 2.8]}, "seebeck_mass_in_electron_masses": {"300 K": [3.6, 3.6, 3.6, 3.3], "600 K": [3.3, 3.3, 3.3, 3.1], "900 K": [3.1, 3.1, 3.0, 2.9]}, "highest_power_factor_over_relaxation_time_1e10_W_per_m_K2_s": {"300 K": 15, "600 K": 29, "900 K": 36}, "doping_at_that_power_factor_per_cm3": {"300 K": 4e+20, "600 K": 8e+20, "900 K": 1e+21}, "seebeck_coefficient_at_that_power_factor_microvolt_per_K": {"300 K": 157, "600 K": 170, "900 K": 189}, "gap_of_these_bands_eV": 6.75}, "structure": {"cell": {"a": 8.624, "c": 11.773}, "sites": [["Ca", "18e", 0.3586, 0, 0.25], ["B", "12c", 0, 0, 0.1174], ["O", "36f", 0.0129, 0.1663, 0.385]], "relaxed_in": "r²SCAN", "starting_structure": "a measured one from the Crystallography Open Database"}, "ground_state": {"method": "r²SCAN", "program": "dft", "energy_above_hull_meV_per_atom": 0, "magnetic_order": "none"}, "notes_on_the_results": {"notes": ["The bands are r²SCAN's, corrected by a fit to HSE06's own levels at 36 k-points. Near the edges the fit misses a point that is left out of it by about 3 meV, on average.", "The bands have a gap of 6.75 eV, against a gap of 5.67 eV in r²SCAN with spin–orbit coupling.", "Within 0.3 eV of their top, the valence bands have maxima at a point near k = (0, 0, 0.8) (2 valleys). Here k is in the reciprocal axes of the conventional cell. Valleys with a barrier of under 15 meV between them count as one.", "The highest power factor is sought among the dopings of 10¹⁷ to 10²¹ per cm³ that give the coefficient the carriers' own sign, and leave the Fermi level within 0.5 eV of the gap. At 900 K it is still rising at one of those limits.", "The remaining notes are on the crystal's structure and ground state.", "Learned potentials relaxed some other structures of this formula and put them higher, and DFT didn't calculate them, so one may still be lower."], "on_the_method": {"known_error": "In our only tests with gaps over 1 eV in r²SCAN, on three oxides and TiCoSb, whose gaps reach 2.2 eV, it fell short of all 14 measured coefficients, typically by a third."}}, "run_times": {"this_property": ["r²SCAN+SOC single point with band energies, 4 runs (22 atoms, 50 k-points): from 12 s (bands at 6 k-points) to 53 s (bands at 101 k-points) on 16 vCPUs (AMD EPYC), summing to 1.7 min.", "Gaussian-process model of a hybrid's correction to the bands, 3 runs: 1 to 2 s each on 4 vCPUs (AMD EPYC), summing to 4 s.", "HSE06+SOC single point with band energies, 3 runs (22 atoms, 3×3×3 k-mesh, light settings): from 76 s (bands at 9 k-points) to 86 s (bands at 12 k-points) on 32 vCPUs (AMD EPYC), summing to 4.0 min.", "BoltzTraP2, band interpolation and Boltzmann transport (22 atoms, 16 bands, 119 irreducible k-points): 5 s on 4 vCPUs (AMD EPYC).", "BoltzTraP2, band interpolation and search for valleys (22 atoms, 16 bands, 119 irreducible k-points): 3 s on 4 vCPUs (AMD EPYC).", "Together these used 2.6 vCPU-hours."]}}